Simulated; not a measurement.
{"formula": "SrAu3Si2", "space_group": "C2/m", "property": "relaxed structure and formation energy", "method": {"name": "r²SCAN", "program": "our DFT code", "known_error": "On alloys and other crystals with few anions or none in our tests, it missed measured formation enthalpies by 0.05 eV per atom and volumes by 1.5% on average. Its competing phases and elements may have used any of our builds. Put on one zero, their energies agreed within 0.13 meV per atom in nine of ten, but about one magnetic run in fifty ended in another state."}, "notes": ["A learned potential took the relaxation's first steps, and DFT finished it. No distortion of lower symmetry was looked for, except any that an order of spins or orbitals brings, so the crystal may be unstable against one.", "The values with spin–orbit coupling rest on a further run, with no atom moved. All the others leave it out. In our tests on six compounds, our DFT code and VASP differed by 0.01 eV per atom on average in the coupling's effect on the formation energy.", "The hull is built from a list of measured and predicted phases of these elements, in the same method. Most of those were relaxed by a learned potential and then loosely by DFT, which in a few left the potential's cell as it was.", "In our tests the cohesive energies of 22 transition metals missed by 0.4 eV per atom on average, and a compound carries its elements' errors in proportion.", "The states at the Fermi level are averaged over about 0.1 eV.", "A label such as Au1 counts that element's sites, in the structure's order.", "The formation energy is relative to fcc Sr (ferromagnetic in r²SCAN, unlike the real metal; the moments lower that metal by about 8 meV per Sr atom), fcc Au and diamond Si.", "Our list of phases has no other structure of this formula, so none was compared."], "values": {"formation_energy_eV_per_atom": -0.427, "energy_above_hull_meV_per_atom": 78, "cohesive_energy_eV_per_atom": 3.99, "band_gap_eV": 0.0, "states_at_fermi_level_per_eV_per_atom": 0.37, "unenhanced_sommerfeld_coefficient_mJ_per_K2_per_mol_of_atoms": 0.86, "density_g_per_cm3": 10.08, "volume_Å3_per_atom": 20.17, "magnetic_order": "none", "formation_energy_with_spin_orbit_eV_per_atom": -0.442, "band_gap_with_spin_orbit_eV": 0.0, "states_at_fermi_level_with_spin_orbit_per_eV_per_atom": 0.36, "dimensions_of_bonding": 3, "is_polar": false, "nearest_neighbours_Å": {"Si–Si": 2.38, "Au–Si": 2.43, "Sr–Au": 3.18}, "neighbours": {"Sr": "7 Au at 3.18 to 3.45 Å and 7 Si at 3.38 to 3.42 Å", "Au1": "3 Si (2 at 2.50 and 1 at 2.53 Å), 7 Au at 3.02 to 3.41 Å and 2 Sr at 3.35 and 3.45 Å [1 more Si at 3.44 Å]", "Au2": "4 Si (1 at 2.43, 1 at 2.57 and 2 at 2.91 Å, the nearest two 133° apart), 5 Au (2 at 3.04, 1 at 3.07 and 2 at 3.08 Å) and 2 Sr at 3.18 Å", "Au3": "3 Si (2 at 2.52 and 1 at 2.54 Å), 3 Au (1 at 3.07 and 2 at 3.12 Å) and 3 Sr (2 at 3.30 and 1 at 3.37 Å)", "Si1": "6 Au (4 at 2.43 to 2.53 and 2 at 2.91 Å) and 3 Sr (1 at 3.39 and 2 at 3.42 Å)", "Si2": "1 Si at 2.38 Å, 4 Au (2 at 2.50, 1 at 2.54 and 1 at 2.57 Å) and 4 Sr (2 at 3.38 and 2 at 3.40 Å)"}, "lowest_mixture_of_other_formulas": [{"formula": "SrAu3Si", "space_group": "P4/nmm", "share_of_atoms": 0.833, "formation_energy_eV_per_atom": -0.606, "structure_is_by_analogy": true}, {"formula": "Si", "share_of_atoms": 0.167}], "energy_above_that_mixture_meV_per_atom": 78}, "structure": {"cell": {"a": 16.042, "b": 4.295, "c": 7.659, "beta": 113.45}, "sites": [["Sr", "4i", 0.1562, 0, 0.0733], ["Au", "4i", 0.0361, 0, 0.3453], ["Au", "4i", 0.3188, 0, 0.6036], ["Au", "4i", 0.3851, 0, 0.2782], ["Si", "4i", 0.1778, 0, 0.6506], ["Si", "4i", 0.4864, 0, 0.8358]], "relaxed_in": "r²SCAN", "before_relaxation": {"source": "a calculated one from the Alexandria database", "space_group": "C2/m", "cell": {"a": 16.186, "b": 4.363, "c": 7.639, "beta": 113.77}, "sites": [["Sr", "4i", 0.1562, 0, 0.0751], ["Au", "4i", 0.0349, 0, 0.3448], ["Au", "4i", 0.3186, 0, 0.5986], ["Au", "4i", 0.3841, 0, 0.2763], ["Si", "4i", 0.1786, 0, 0.6541], ["Si", "4i", 0.4863, 0, 0.8343]]}}, "notes_on_the_results": {"notes": ["No lower state came from starting with parallel spins."]}, "run_times": {"relaxation_and_ground_state": ["The learned potential PET-MAD, first guess at the structure, which DFT may not use (12 atoms): 10 s on 4 vCPUs (Intel Xeon).", "Our DFT code, r²SCAN single point, 2 runs (12 atoms): 17 s (135 k-points, light settings) and 23 s (48 k-points, spin-polarised) on 4 vCPUs (Intel Xeon).", "Our DFT code, r²SCAN single point, 3 runs (12 atoms): from 15 s to 20 s (both of those: 135 k-points, spin-polarised, light settings) on 16 vCPUs (Intel Xeon), summing to 50 s.", "Our DFT code, r²SCAN relaxation (12 atoms, 160 k-points, 6 steps): 32 s on 16 vCPUs (Intel Xeon).", "Our DFT code, r²SCAN single point with band energies (12 atoms, 200 k-points, bands at 282 k-points): 11 s on 16 vCPUs (AMD EPYC).", "Our DFT code, r²SCAN single point with density of states (12 atoms, 80 k-points, 640-point k-mesh for the density of states): 8 s on 16 vCPUs (AMD EPYC).", "Our DFT code, r²SCAN+SOC single point with density of states (12 atoms, 80 k-points, 640-point k-mesh for the density of states): 65 s on 16 vCPUs (Intel Xeon).", "Together these used 48 vCPU-minutes."]}}